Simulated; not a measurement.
{"reaction": "ZrF(OH)3 → ZrF(OH)2 + OH", "what": "Loss of OH from fluorotrihydroxozirconium as a radical, in the gas", "ligands": {"OH": "hydroxo"}, "about": "Each species is calculated as one uncharged molecule in vacuum, in its lowest form found, whatever its form in a real solid, liquid or vapour. Molecules are chosen to fill series, and some have never been made.", "series": ["Loss of OH from MF(OH)3 as a radical, in the gas", "Loss of X from ZrFX3 as a radical, in the gas", "Loss of OH from Zr(OH)3Z as a radical, in the gas", "Loss of OH from Zr(OH)ₙF₄₋ₙ as a radical, in the gas"], "method": {"program": "The DFT code, in Gaussian basis sets, with all electrons and scalar relativity (X2C).", "structures": "Shapes, conformers and spins were searched with the learned potential OrbMol-v2. The lowest few of each spin were then relaxed in PBE0-D3(BJ), which also gave the harmonic vibrations. That used x2c-TZVPPall on C and H, and the energies' basis on other atoms.", "energies": "Single points on those structures, each with a search for lower electronic states, in x2c-TZVPPall (quadruple zeta from K on) with added diffuse functions, and with no counterpoise correction. Open shells are unrestricted, and so is a singlet where that lowers it. Each species has the spin that is lowest in ωB97M-V, which is the main method. ωB97M(2) is a double hybrid. Its second-order term can fail badly for a partly filled d shell, above all in the first row.", "CCSD(T)": "On restricted Hartree–Fock orbitals, in x2c-TZVPPall, plus MP2's change on going to x2c-QZVPPall with added diffuse functions. Hf to Hg instead have cc-pwCVTZ-PP and cc-pwCVQZ-PP, with core potentials. The valence is correlated, with any shells just under it, and the rest is frozen. It isn't extrapolated to a complete basis.", "thermal_terms": "An ideal gas at 1 bar, of rigid rotors with PBE0-D3(BJ)'s unscaled harmonic vibrations. The entropy of modes under about 100 cm⁻¹ is damped by Grimme's formula. Only one conformer counts, so entropies and free energies of floppy molecules are rough. All the methods share these terms, and the spin–orbit shift.", "charges_and_bond_orders": "Intrinsic charges and spin populations come from the DFT code's own form of intrinsic atomic orbitals, and bond orders are Wiberg–Mayer indices in similar orbitals.", "spin_orbit_coupling": "Its shift is that of self-consistent two-component PBE0, in a triple-zeta basis with spin–orbit core potentials on heavy atoms. A light degenerate radical has its first-order lowering instead, and a free F, Cl or Br atom has its hydride's shift plus that lowering (an atom's from the DFT code's built-in PBE atom)."}, "check_against_measurements": "This reaction counts as unchecked, as the check had too few cases like it. On 30 measured transition metals' bond enthalpies (nearly all to F, Cl or methyl, and none of them to Zr or Hf), ωB97M-V is off by a mean of 18 kJ/mol (4.8%), and passes the marks that were set beforehand.", "check_of_the_search": "Of 139 random reactions that were searched again, with 2.5 times the effort and other random starts, 0 of 263 species and 2 of 32 saddles came out over 4 kJ/mol lower. The largest fall in a barrier was 41 kJ/mol (13%). The reaction enthalpies moved by a mean of 0.1 kJ/mol (0.04%). That leaves out 1 whose repeat hadn't ended.", "products_less_reactants": {"enthalpy_at_298_K_kJ_per_mol": {"ωB97M-V": 526.6, "PBE0-D3(BJ)": 511.6, "r²SCAN-D4": 513.7, "ωB97M(2)": 525.5, "CCSD(T)": 525.8}, "agreement": "The 5 values agree on its sign. They span 15 kJ/mol, or 3% of ωB97M-V's.", "its_parts_kJ_per_mol": {"ωB97M-V electronic energy": 534.3, "spin–orbit shift": -0.9, "PBE0-D3(BJ) zero-point energy": -9.2, "heating to 298 K": 2.4}, "PBE0-D3(BJ)_entropy_at_298_K_J_per_mol_K": 145, "ωB97M-V_Gibbs_energy_at_1_bar_kJ_per_mol": {"298 K": 483, "500 K": 455, "700 K": 428}, "D3(BJ)_dispersion's_part_of_PBE0's_value_kJ_per_mol": 3.6}, "the_broken_bond_in_PBE0-D3(BJ)": {"ligand": "OH", "distances_Å": {"Zr–O": 1.921}, "bond_order": 1.0, "relaxed_force_constant_N_per_m": 313, "ligand's_intrinsic_charge_e": -0.41, "ligand's_Bader_charge_e": -0.67, "electronic_energy_to_part_the_unrelaxed_fragments_kJ_per_mol": 548, "their_relaxation_afterwards_kJ_per_mol": {"the rest": -29, "the ligand": -1}}, "ceilings_on_the_rate": {"method": "A rough ceiling, as no path was searched: the equilibrium constant, times the rate at which the two products would rejoin if every collision of hard spheres 5 Å across did so, and at most kT/h. A barrier to rejoining, a change of spin or the need to line up makes the real rate lower, perhaps by powers of ten. It's the forward rate alone, in the high-pressure limit, so a small molecule at a reactor's pressure can be far slower, and a surface far faster. The rates aren't checked against measurements, and an error of 10 kJ/mol changes one 8-fold at 300 °C. The methods share their entropies, whose error can be tenfold too, and isn't in the spread.", "200 °C": {"log10_of_the_rate_per_s": {"ωB97M-V": -40.7, "PBE0-D3(BJ)": -39.0, "r²SCAN-D4": -39.2, "ωB97M(2)": -40.5, "CCSD(T)": -40.6}, "spread_across_methods_in_powers_of_ten": 1.7, "in_ωB97M-V": {"set_by": "the products' parting", "ΔH_kJ_per_mol": 525, "log10_of_the_prefactor_of_exp(−ΔH/RT)_per_s": 17.3}}, "300 °C": {"log10_of_the_rate_per_s": {"ωB97M-V": -30.6, "PBE0-D3(BJ)": -29.2, "r²SCAN-D4": -29.4, "ωB97M(2)": -30.5, "CCSD(T)": -30.5}, "spread_across_methods_in_powers_of_ten": 1.4, "in_ωB97M-V": {"set_by": "the products' parting", "ΔH_kJ_per_mol": 524, "log10_of_the_prefactor_of_exp(−ΔH/RT)_per_s": 17.2}}, "400 °C": {"log10_of_the_rate_per_s": {"ωB97M-V": -23.6, "PBE0-D3(BJ)": -22.4, "r²SCAN-D4": -22.6, "ωB97M(2)": -23.5, "CCSD(T)": -23.5}, "spread_across_methods_in_powers_of_ten": 1.2, "in_ωB97M-V": {"set_by": "the products' parting", "ΔH_kJ_per_mol": 523, "log10_of_the_prefactor_of_exp(−ΔH/RT)_per_s": 17.0}}}, "species": [{"species": "ZrF(OH)3", "name": "fluorotrihydroxozirconium", "formula": "H3FO3Zr", "spin": "singlet", "starts_relaxed": {"by the learned potential": 32, "by DFT, until clearly higher": 3}, "in_PBE0-D3(BJ)": {"bonds_to_the_centre": [{"ligand": "F", "count": 1, "distances_Å": {"Zr–F": 1.917}, "bond_order": 0.78, "relaxed_force_constant_N_per_m": 363, "ligand's_intrinsic_charge_e": -0.53}, {"ligand": "OH", "count": 3, "distances_Å": {"Zr–O": 1.921}, "bond_order": 1.0, "relaxed_force_constant_N_per_m": 313, "ligand's_intrinsic_charge_e": -0.41}], "angles_degrees": {"F–Zr–O": [109], "O–Zr–O": [110]}, "centre's_charge_e": {"intrinsic": 1.76, "Bader": 2.72}, "dipole_moment_D": 3.18, "highest_filled_level_eV": -9.07, "orbital_gap_eV": 8.53, "zero_point_energy_kJ_per_mol": 101.0, "entropy_at_298_K_J_per_mol_K": 386, "strongest_harmonic_infrared_bands_[cm⁻¹,km/mol]": [[251, 302], [259, 244], [640, 175], [701, 484], [4015, 652]], "atoms_Å": "Zr 0.000 0.000 0.000; F 1.823 0.271 -0.529; O -0.017 -0.828 1.733; H -0.203 -0.968 2.655; O -0.880 1.706 0.069; H -1.508 2.396 -0.114; O -0.853 -1.137 -1.291; H -1.322 -1.879 -1.658"}}, {"species": "ZrF(OH)2", "name": "fluorodihydroxozirconium", "formula": "H2FO2Zr", "spin": "doublet", "⟨S²⟩_in_ωB97M-V": 0.751, "starts_relaxed": {"by the learned potential": 32, "by DFT, until clearly higher": 5}, "in_PBE0-D3(BJ)": {"bonds_to_the_centre": [{"ligand": "F", "count": 1, "distances_Å": {"Zr–F": 1.918}, "bond_order": 0.79, "relaxed_force_constant_N_per_m": 358, "ligand's_intrinsic_charge_e": -0.53}, {"ligand": "OH", "count": 2, "distances_Å": {"Zr–O": 1.915}, "bond_order": 1.03, "relaxed_force_constant_N_per_m": 388, "ligand's_intrinsic_charge_e": -0.4}], "angles_degrees": {"F–Zr–O": [119], "O–Zr–O": [122]}, "centre's_charge_e": {"intrinsic": 1.33, "Bader": 2.12}, "centre's_intrinsic_spin_population": 1.04, "dipole_moment_D": 2.78, "highest_filled_level_eV": -4.94, "orbital_gap_eV": 3.4, "zero_point_energy_kJ_per_mol": 69.3, "entropy_at_298_K_J_per_mol_K": 348, "strongest_harmonic_infrared_bands_[cm⁻¹,km/mol]": [[265, 168], [369, 167], [632, 104], [707, 346], [4012, 440]], "atoms_Å": "Zr 0.000 0.000 0.000; F -1.438 1.221 0.345; O 0.662 -1.088 1.431; H 1.069 -1.675 2.059; O 0.737 -0.100 -1.765; H 1.173 -0.225 -2.601"}}, {"species": "OH", "name": "hydroxyl radical", "formula": "HO", "smiles": "[OH]", "spin": "doublet", "⟨S²⟩_in_ωB97M-V": 0.753}], "run_times": ["search over shapes, conformers and spins, with the learned potential OrbMol-v2, 3 runs (2 to 8 atoms): 14 to 32 s each on 4 vCPUs (AMD EPYC, Intel Xeon).", "PBE0-D3(BJ) relaxations and vibrations, in the DFT code, 3 runs (2 to 8 atoms): 5 to 617 s each on 4 vCPUs (AMD EPYC).", "single points in four functionals, with PBE0's charges and bond orders, in the DFT code, 3 runs (2 to 8 atoms): 8 to 93 s each on 4 vCPUs (AMD EPYC).", "PBE0 single points without and with spin–orbit coupling, in the DFT code, 3 runs (2 to 8 atoms): 4 to 47 s each on 4 vCPUs (AMD EPYC).", "CCSD(T) in a triple-zeta basis, and MP2 in a quadruple-zeta one, in the DFT code, 2 runs (6 to 8 atoms): 53 to 101 s each on 8 vCPUs (AMD EPYC).", "CCSD(T) in a triple-zeta basis, and MP2 in a quadruple-zeta one, in the DFT code (2 atoms): 3 s on 4 vCPUs (AMD EPYC).", "PBE0-D3(BJ) single points of the two unrelaxed fragments, in the DFT code (6 atoms): 12 s on 4 vCPUs (AMD EPYC)."]}